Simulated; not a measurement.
{"formula": "RbNdBeF6", "space_group": "P2_1/m", "property": "refractive index and optical absorption", "method": {"name": "r²SCAN by independent particles, moved to HSE06's gap, without excitons, local fields, phonons or spin–orbit coupling", "program": "our DFT code", "known_error": "We have no test with 4f electrons held in the core, and in our tests on 54 other crystals with direct gaps over 1.2 eV, it missed the refractive index measured below the gap by 3% on average."}, "notes": ["The 4f electrons of Nd are held in the core, so every transition from or to them is missing, and the real crystal can absorb light below these onsets.", "The onsets rest on HSE06's gap, which is too narrow in such halides, and leave out excitons, which lower a real edge and so take back part of that error. In our tests on five, that gap lay from 1.5 eV under the measured edge of absorption to 0.3 above it.", "The remaining notes are on the crystal's structure and ground state.", "Nd is calculated as trivalent, with its 4f electrons held in the core, so their moment and levels are left out. Its PAW file is pslibrary's, regenerated with an added f projector that was set by agreement with VASP.", "The gap in r²SCAN is usually too narrow, but the 4f levels that are left out, above all Pr's and Tb's, can really lie inside a wide gap, and make the real one narrower still."], "structure": {"cell": {"a": 6.482, "b": 6.052, "c": 7.335, "beta": 113.1}, "sites": [["Rb", "2e", 0.0812, 0.25, 0.2191], ["Nd", "2e", 0.3876, 0.25, 0.8175], ["Be", "2e", 0.766, 0.25, 0.5319], ["F", "2e", 0.5597, 0.25, 0.5857], ["F", "2e", 0.9836, 0.25, 0.7248], ["F", "4f", 0.2343, 0.5435, 0.5935], ["F", "4f", 0.3141, 0.5022, 0.0307]], "relaxed_in": "r²SCAN", "starting_structure": "a guess, made by putting other elements into another crystal's structure, and relaxing or resizing it with learned potentials"}, "values": {"refractive_index_at_long_wavelengths": 1.46, "electronic_permittivity": 2.13, "refractive_index_at_589_nm": 1.47, "refractive_index_at_589_nm_by_polarisation": {"at 55° from c": 1.46, "at 32° from a": 1.47, "along b": 1.47}, "birefringence_at_long_wavelengths": 0.012, "birefringence_at_589_nm": 0.012, "abbe_number": 110, "onset_of_direct_absorption_at_1_per_μm_eV": 9.78, "onset_above_band_gap_eV": 0.18, "onset_of_direct_absorption_at_10_per_μm_eV": 10.28, "direct_absorption_at_589_nm_per_μm": 0, "efficiency_of_an_ideal_solar_cell_0.5_μm_thick_by_direct_absorption_percent": 0.0}, "ground_state": {"method": "r²SCAN", "program": "our DFT code", "energy_above_hull_meV_per_atom": 0, "magnetic_order_without_4f_moments": "none"}, "notes_on_the_results": {"notes": ["Every transition is moved up by 1.42 eV, which makes the least direct gap 9.68 eV, as in HSE06. The band gap in HSE06 is 9.59 eV, and without phonons nothing is absorbed between the two.", "The transition across r²SCAN's least direct gap, at Γ, is forbidden or nearly so: its Kane energy 2|p|²/m is under 0.01 eV. The first transition at that point whose mean Kane energy is 1 eV or more lies 0.07 eV higher.", "Some polarisation reaches 1 per μm at 9.73 eV, and at 9.98 eV all of them do, a spread of 0.24 eV. The first polarisation lies at 6° from a and the last nearly perpendicular to the ab plane, 88° apart.", "Up to 17 eV, the mean ε₂, smoothed by 0.1 eV, has a peak of 3.3 at 12.6 eV."]}, "run_times": {"this_property": ["Our DFT code, HSE06 single point with band energies (18 atoms, 3×3×3 k-mesh, bands at 8 k-points): 1.9 min on 16 vCPUs (Intel Xeon).", "Our DFT code, r²SCAN single point with independent-particle optics (18 atoms, 72 k-points, 36-point k-mesh for the optics, 142 bands, k·p interpolation between the k-points): 2.4 min on 4 vCPUs (Intel Xeon).", "Our DFT code, r²SCAN single point with independent-particle optics (18 atoms, 72 k-points, 1 k-point for the optics, 55 empty bands): 44 s on 4 vCPUs (Intel Xeon).", "Together these used 43 vCPU-minutes."]}}